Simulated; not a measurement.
{"formula": "Na2Ag3OsO6", "space_group": "C2/m", "property": "refractive index and optical absorption", "method": {"name": "r²SCAN by independent particles, moved to HSE06's gap, without excitons, local fields, phonons or spin–orbit coupling", "program": "dft", "known_error": "In our test on PbTe, whose gap spin–orbit coupling nearly closes, this method falsely made it a solar cell of 28% efficiency."}, "notes": ["Spin–orbit coupling, which is left out, may change the gap and this spectrum.", "The onsets share the error of HSE06's gap. In our one test on a magnet of a 4d or 5d metal HSE06's gap was about 2 eV wider than the measured one, and in 44 magnetic insulators of 3d metals it missed by 0.7 eV on average.", "The remaining notes are on the crystal's structure and ground state.", "With spin–orbit coupling a gap in r²SCAN is usually too narrow, so it needn't be nearer the real one than the gap without.", "The magnetic orders were compared without spin–orbit coupling, which is strong on Os, and can change which is lowest.", "r²SCAN can choose the wrong magnetic order, or give one to a crystal that really has none."], "caution": "Some of these results are doubtful; see the notes after them.", "structure": {"cell": {"a": 5.62, "b": 9.691, "c": 6.525, "beta": 107.83}, "sites": [["Na", "4g", 0, 0.1665, 0], ["Ag", "2c", 0, 0, 0.5], ["Ag", "4h", 0, 0.349, 0.5], ["Os", "2b", 0, 0.5, 0], ["O", "4i", 0.1642, 0, 0.8281], ["O", "8j", 0.0769, 0.361, 0.8288]], "relaxed_in": "r²SCAN", "starting_structure": "a calculated one from the Alexandria database"}, "values": {"refractive_index_at_long_wavelengths": 3.06, "electronic_permittivity": 9.39, "refractive_index_at_589_nm": 2.65, "refractive_index_at_589_nm_by_polarisation": {"at 12° from c": 1.92, "along b": 3.08, "at 30° from a": 3.22}, "birefringence_at_long_wavelengths": 1.125, "birefringence_at_589_nm": 1.306, "abbe_number": null, "onset_of_direct_absorption_at_1_per_μm_eV": 1.32, "onset_above_band_gap_eV": 0.19, "onset_of_direct_absorption_at_10_per_μm_eV": 1.48, "direct_absorption_at_589_nm_per_μm": 28, "efficiency_of_an_ideal_solar_cell_0.5_μm_thick_by_direct_absorption_percent": 27.0}, "ground_state": {"method": "r²SCAN", "program": "dft", "energy_above_hull_meV_per_atom": 10, "magnetic_order": "antiferromagnetic"}, "notes_on_the_results": {"notes": ["Spin–orbit coupling takes much of r²SCAN's gap, so this spectrum, which lacks it, may be far from the real one.", "Every transition is moved up by 0.94 eV, which makes the least direct gap 1.31 eV, as in HSE06. The band gap in HSE06 is 1.13 eV, and without phonons nothing is absorbed between the two.", "The transition across r²SCAN's least direct gap is forbidden or nearly so: its Kane energy 2|p|²/m is under 0.01 eV. No transition at that point up to 3.0 eV higher has a mean Kane energy of 1 eV.", "The polarisations' onsets lie close together: their spread, from where one reaches 1 per μm to where all do, is 0.04 eV.", "Up to 8 eV, the mean ε₂, smoothed by 0.1 eV, has peaks of 13 at 1.8 eV, 8.6 at 3.6 eV and 6.8 at 5.6 eV.", "Light of 589 nm lies above the direct gap, so the index there is the real part of a complex one, which we haven't tested and which can change fast with the wavelength. The mean index doesn't rise from 656 nm to 486, where it is 2.68 and 2.61, so it has no Abbe number.", "Sunlight (AM1.5G) offers 43.4 mA/cm² above the band gap of 1.13 eV, of which a film 500 nm thick on a mirror, with no reflection at its front, absorbs 35.4 by direct transitions. With only the radiative loss of a perfect absorber with that gap, a film's efficiency would be 27.0%. That is as uncertain as the absorption near the edge.", "The shift exceeds the gap that it corrects, so the strength of the absorption near the edge is uncertain. Where that absorption is strong, the index is uncertain too, even at long wavelengths. In a magnet one shift for all transitions is crude, and those within an ion's own shell, which colour many such crystals, are missing. If p, d or f levels of Os form a band edge, spin–orbit coupling mixes them, which can brighten a weak or forbidden transition, though not one that parity forbids.", "HSE06 can hold up moments and open a false gap in a compound of a 4d or 5d metal that is really a metal, as many ruthenates and molybdates are.", "The remaining notes are on the crystal's structure and ground state.", "Without a U, the gap in r²SCAN of a compound with moments on an open d shell can be several times too narrow."]}, "run_times": {"this_property": ["HSE06 single point with band energies (24 atoms, 36 k-points, bands at 9 k-points, spin-polarised): 2.7 min on 16 vCPUs (Intel Xeon).", "r²SCAN single point with independent-particle optics (24 atoms, 288 k-points, 72-point k-mesh for the optics, 210 bands, k·p interpolation between the k-points, spin-polarised): 3.3 min on 16 vCPUs (Intel Xeon).", "r²SCAN single point with independent-particle optics (24 atoms, 288 k-points, 1 k-point for the optics, 38 empty bands, spin-polarised): 3.3 min on 16 vCPUs (Intel Xeon).", "Together these used 2.5 vCPU-hours."]}}